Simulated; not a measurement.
{"formula": "Ca2PtSn3", "space_group": "Cm", "property": "orbital make-up of the electronic states", "method": {"name": "r²SCAN, with Löwdin's projections of the states", "program": "our DFT code", "known_error": "In our tests on 61 crystals, our DFT code and VASP agreed within 0.05 eV on a centre and 1 point on a share nine times in ten, but another choice of orbitals often changes a share by 10 to 60% of itself, and typically moves a centre by 0.1 eV, or by 0.3 for an early metal's d and 0.7 for a metal's p."}, "notes": ["Our DFT code projects the states on free atoms' orbitals, made orthogonal by Löwdin's method, and our own script averages over energy, so counts and shares are approximate.", "A shell's centre is the mean energy of the middle 80% of its filled states, over all its element's atoms, and its marks are the means around their 10% and 90% points. Its count includes its share of the bonds, so a formally empty shell has one too.", "Energies are from the Fermi level, and states are counted down to −12 eV, or −17 for Sn 5s and Sn 5p. A shell may have gaps between its marks, so its centre is a mean and needn't be a level. Weight in a distant band can pull a mark far out, and the centre too.", "Densities of states are of both spins, and are converged to about 5%, except beside narrow peaks and in dips. Those at the Fermi level are averaged over about 0.1 eV, so beside a steep edge they take in its tail.", "The rest of the states lies in shells that aren't named, such as most elements' outer s, or in no orbital, as between the atoms. Most metals' empty p shells aren't projected on, so their neighbours' counts and shares take in part of that weight.", "The empty d shell of Ca is projected on for the shares, and not for the counts.", "The d shell of Ca is wide enough to take in part of the neighbours' states, so its weight at the Fermi level can be too high.", "These states are calculated without spin–orbit coupling, which would split Pt 5d and Sn 5p."], "structure": {"cell": {"a": 10.955, "b": 4.852, "c": 7.659, "beta": 131.95}, "sites": [["Ca", "2a", 0, 0, 0], ["Ca", "2a", 0.1089, 0, 0.6068], ["Pt", "2a", 0.3668, 0, 0.5627], ["Sn", "2a", 0.3801, 0, 0.2157], ["Sn", "2a", 0.6796, 0, 0.9569], ["Sn", "2a", 0.7256, 0, 0.4077]], "relaxed_in": "r²SCAN", "starting_structure": "a calculated one from the Alexandria database"}, "values": {"filled_shells": {"Pt 5d": {"electrons_per_atom": 9.2, "centre_eV": -3.49, "lower_mark_eV": -4.6, "upper_mark_eV": -2.0}, "Sn 5s": {"electrons_per_atom": 1.6, "centre_eV": -7.7, "lower_mark_eV": -10.0, "upper_mark_eV": -2.5}, "Sn 5p": {"electrons_per_atom": 3.1, "centre_eV": -3.1, "lower_mark_eV": -6.7, "upper_mark_eV": -0.7}}, "states_at_the_fermi_level_per_eV_per_atom": 0.42, "mean_states_per_eV_per_atom_in_ranges_from_the_fermi_level": {"−1.5 to 0 eV": 0.39, "−0.3 to 0 eV": 0.32, "0 to 0.3 eV": 0.52, "0 to 1.5 eV": 0.5}, "shares_at_the_fermi_level_percent": {"Sn 5p": 48, "Ca 3d": 26, "Pt 5d": 8, "Sn 5s": 7, "the rest": 11}, "states_at_the_fermi_level_per_eV_per_atom_of_its_element": {"Ca 3d": 0.33, "Pt 5d": 0.19, "Sn 5s": 0.062, "Sn 5p": 0.4}}, "ground_state": {"method": "r²SCAN", "program": "our DFT code", "energy_above_hull_meV_per_atom": 66, "magnetic_order": "none"}, "notes_on_the_results": {"notes": ["Within 1.5 eV of the Fermi level the density of states, per eV and atom and averaged over about 0.1 eV, is highest (0.64) at +1.25 eV. Within 1.5 eV of the Fermi level it is lowest (0.29) at −0.30 eV."]}, "run_times": {"this_property": ["Our DFT code, r²SCAN single point with density of states, 2 runs (6 atoms, 9×9×9 k-mesh, 16×16×16 k-mesh for the density of states): 83 to 87 s each on 16 vCPUs (AMD EPYC).", "Of these, the runs added for the analysis of the shells (methods run: r²SCAN) used 23 vCPU-minutes.", "Of these, the runs added for the analysis of the Fermi level (methods run: r²SCAN) used 22 vCPU-minutes.", "A calculation may also rest on runs that weren't added for it."]}}